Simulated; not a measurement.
{"formula": "MgNiP2O7", "space_group": "P-1", "property": "Bader charges", "method": {"name": "r²SCAN+U (U = 2.4 eV on Ni), with Bader's analysis of the density", "program": "our DFT code", "known_error": "In our tests on over 100 crystals, our DFT code's and VASP's mean charges of an element differed by 0.01 e in the median, and by about 0.3 e at most, in perchlorates, where our DFT code's match a calculation with all the electrons."}, "notes": ["Sites are numbered by element in the order of the structure's list, and are given only where an element's atoms differ by 0.05 e or more.", "A Bader charge is not an oxidation state: in a salt it's usually smaller, and in an alloy it also counts how the atoms share the space.", "Our own script averages the atoms' charges, and gives any maximum of the density on a bond between two like atoms of a non-metal or metalloid to those atoms.", "The remaining notes are on the crystal's structure and ground state.", "In our tests on oxides of divalent Mn or Ni, the gap in r²SCAN with a U was mostly too narrow, by up to 1.8 eV.", "r²SCAN+U can choose the wrong magnetic order, or give one to a crystal that really has none."], "values": {"mean_charges_e": {"Mg": 1.79, "Ni": 1.43, "P": 3.89, "O": -1.57}, "charges_of_unlike_sites_e": {"O1": -1.62, "O2": -1.62, "O3": -1.55, "O4": -1.59, "O5": -1.53, "O6": -1.51, "O7": -1.57}, "mean_basin_volumes_Å3": {"Mg": 5.2, "Ni": 9.9, "P": 2.7, "O": 14.3}}, "structure": {"cell": {"a": 6.217, "b": 6.414, "c": 6.775, "alpha": 80.74, "beta": 65.23, "gamma": 80.4}, "sites": [["Mg", "2i", 0.206, 0.1472, 0.365], ["Ni", "2i", 0.407, 0.3204, 0.6954], ["P", "2i", 0.141, 0.6265, 0.1996], ["P", "2i", 0.2642, 0.8324, 0.7483], ["O", "2i", 0.096, 0.9293, 0.6409], ["O", "2i", 0.0992, 0.7618, 0.9915], ["O", "2i", 0.1145, 0.3468, 0.6238], ["O", "2i", 0.2277, 0.4005, 0.1428], ["O", "2i", 0.308, 0.7422, 0.24], ["O", "2i", 0.4199, 0.6371, 0.6424], ["O", "2i", 0.4326, 0.9871, 0.7384]], "relaxed_in": "r²SCAN+U (U = 2.4 eV on Ni)", "starting_structure": "a calculated one from the Materials Project"}, "ground_state": {"method": "r²SCAN+U", "program": "our DFT code", "energy_above_hull_meV_per_atom": 34, "magnetic_order": "antiferromagnetic"}, "notes_on_the_results": {"notes": ["The remaining notes are on the crystal's structure and ground state.", "Another structure of this formula, one from the Materials Project in space group P-1 too but with its atoms arranged differently, lies 29 meV per atom below the crystal."]}, "run_times": {"this_property": ["Our DFT code, r²SCAN+U single point with Bader charges (44 atoms, 90 k-points, spin-polarised): 1.9 min on 16 vCPUs (AMD EPYC)."]}}